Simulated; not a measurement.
{"formula": "PdAg", "space_group": "I4_1/amd", "property": "optical response and colour of a metal", "method": {"name": "r²SCAN", "program": "dft", "known_error": "In our tests on 21 metals, its reflectance near 633 nm missed the measured one by 4 percentage points in the median, but by 19 to 28 in copper, TiN and AuAl₂, and in an earlier test by 38 in VN."}, "notes": ["The spectrum is that of independent particles, without local fields or spin–orbit coupling. The free electrons' damping isn't calculated, but taken as 0.1 eV. The transitions between bands are smeared by 0.1 eV, and their lifetimes, which would smooth peaks and dips, are left out.", "A reflectance is a flat surface's at normal incidence, and the colour is that of its mirror reflection in daylight. They and ε are means over polarisations. The film is free-standing and has that mean ε, and the sunlight is AM1.5G. The sphere is far smaller than the wavelength, and a value for a range is a mean over photon energy.", "r²SCAN puts the filled d bands of Ag too high, so any transitions from them begin too low, in a true metal by some tenths of an eV.", "The lowest plasmon is taken as the first energy at which ε₁ rises through zero with an ε₂ under 2, or under 5 if that zero is sharp."], "values": {"unscreened_plasma_energy_of_free_electrons_eV": 4.83, "least_unscreened_plasma_energy_over_polarisations_eV": 4.64, "polarisation_of_plasmon_and_onset": "none, as they are those of the mean ε", "lowest_plasmon_eV": null, "interband_onset_eV": null, "reflectance_percent": {"450 nm": 53, "550 nm": 59, "633 nm": 62, "650 nm": 63}, "permittivity_at_633_nm": {"ε1": -7.4, "ε2": 21}, "interband_ε2": {"0.5 eV": 37, "0.75 eV": 29, "1 eV": 25, "1.25 eV": 21, "1.5 eV": 27, "2 eV": 19, "3 eV": 9.9, "5 eV": 4.6}, "plasmonic_quality_−ε1/ε2_at_633_nm": 0.36, "colour_CIELAB": {"L*": 81, "a*": 0, "b*": 6, "C*": 6}, "sunlight_absorbed_by_an_opaque_piece_percent": 39, "daylight_through_a_10_nm_film_percent": 26, "width_of_hyperbolic_range_eV": 0.0, "absorption_of_a_small_sphere_in_water_um2_per_um3": {"400 to 700 nm": 20, "700 to 1350 nm": 5.1}, "mean_interband_ε2_from_800_to_2500_nm": 26}, "structure": {"origin_choice": 2, "cell": {"a": 4.005, "c": 7.981}, "sites": [["Pd", "4a", 0, 0.75, 0.125], ["Ag", "4b", 0, 0.25, 0.375]], "relaxed_in": "r²SCAN", "starting_structure": "a calculated one from the Alexandria database"}, "ground_state": {"method": "r²SCAN", "program": "dft", "energy_above_hull_meV_per_atom": 0, "magnetic_order": "none"}, "notes_on_the_results": {"notes": ["The free electrons' plasma energy is 4.83 eV (4.9 across c and 4.6 along c). The mean ε₁ first rises through zero at 1.35 eV, but with an ε₂ of 21 that is too damped to count as a plasmon. The mean ε has no plasmon up to 24 eV.", "Up to 8 eV, the mean ε₂ of the transitions between bands has a local peak of 31 at 1.6 eV. It is already over 1 at 0.3 eV, the lowest energy that is looked at, so no onset is given.", "The absorption of a small sphere of it in water has no strong, clear peak between 0.5 and 5 eV, but rises to 103 μm² per μm³ by 5 eV. The sphere's plasmon needs ε₁ near −3.5 and a small ε₂.", "From 0.99 eV to 1.68 eV, ε₁ is negative for one polarisation and positive for another, and that is the widest of several such stretches. But to count as hyperbolic it has to be larger in size than ε₂ in both, and no such range is 0.05 eV wide. Within that stretch it comes nearest at 1.27 eV, where ε is −9.1 + 24i across c and 7.2 + 18i along c."]}, "run_times": {"this_property": ["r²SCAN single point with independent-particle optics (4 atoms, 972 k-points, 486-point k-mesh for the optics, 68 bands, k·p interpolation between the k-points): 60 s on 4 vCPUs (Intel Xeon)."]}}